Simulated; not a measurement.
{"formula": "Zr12RhIn3", "space_group": "P4/mmm", "property": "orbital make-up of the electronic states", "method": {"name": "r²SCAN, with Löwdin's projections of the states", "program": "our DFT code", "known_error": "In our tests on 61 crystals, our DFT code and VASP agreed within 0.05 eV on a centre and 1 point on a share nine times in ten, but another choice of orbitals often changes a share by 10 to 60% of itself, and typically moves a centre by 0.1 eV, or by 0.3 for an early metal's d and 0.7 for a metal's p."}, "notes": ["Our DFT code projects the states on free atoms' orbitals, made orthogonal by Löwdin's method, and our own script averages over energy, so counts and shares are approximate.", "A shell's centre is the mean energy of the middle 80% of its filled states, over all its element's atoms, and its marks are the means around their 10% and 90% points. Its count includes its share of the bonds, so a formally empty shell has one too.", "Energies are from the Fermi level, and states are counted down to −12 eV, or −17 for Zr 4d, In 5s and In 5p. A shell may have gaps between its marks, so its centre is a mean and needn't be a level. Weight in a distant band can pull a mark far out, and the centre too.", "Densities of states are of both spins, and are converged to about 5%, except beside narrow peaks and in dips. Those at the Fermi level are averaged over about 0.1 eV, so beside a steep edge they take in its tail.", "The rest of the states lies in shells that aren't named, such as most elements' outer s, or in no orbital, as between the atoms. Most metals' empty p shells aren't projected on, so their neighbours' counts and shares take in part of that weight.", "These states are calculated without spin–orbit coupling, which would split In 5p."], "structure": {"cell": {"a": 4.497, "c": 17.205}, "sites": [["Zr", "1a", 0, 0, 0], ["Zr", "1b", 0, 0, 0.5], ["Zr", "2g", 0, 0, 0.2405], ["Zr", "4i", 0, 0.5, 0.1115], ["Zr", "4i", 0, 0.5, 0.3719], ["Rh", "1c", 0.5, 0.5, 0], ["In", "1d", 0.5, 0.5, 0.5], ["In", "2h", 0.5, 0.5, 0.242]], "relaxed_in": "r²SCAN", "starting_structure": "a calculated one from the Alexandria database"}, "values": {"filled_shells": {"Zr 4d": {"electrons_per_atom": 3.1, "centre_eV": -1.48, "lower_mark_eV": -3.5, "upper_mark_eV": -0.3}, "Rh 4d": {"electrons_per_atom": 8.2, "centre_eV": -2.73, "lower_mark_eV": -3.5, "upper_mark_eV": -1.2}, "In 5s": {"electrons_per_atom": 1.1, "centre_eV": -6.24, "lower_mark_eV": -7.0, "upper_mark_eV": -4.3}, "In 5p": {"electrons_per_atom": 2.5, "centre_eV": -2.29, "lower_mark_eV": -3.8, "upper_mark_eV": -0.9}}, "states_at_the_fermi_level_per_eV_per_atom": 1.03, "mean_states_per_eV_per_atom_in_ranges_from_the_fermi_level": {"−1.5 to 0 eV": 1.0, "−0.3 to 0 eV": 0.99, "0 to 0.3 eV": 1.02, "0 to 1.5 eV": 0.98}, "shares_at_the_fermi_level_percent": {"Zr 4d": 78, "Rh 4d": 6, "In 5p": 5, "the rest": 11}, "states_at_the_fermi_level_per_eV_per_atom_of_its_element": {"Zr 4d": 1.07, "Rh 4d": 0.9, "In 5s": 0.024, "In 5p": 0.28}}, "ground_state": {"method": "r²SCAN", "program": "our DFT code", "energy_above_hull_meV_per_atom": 73, "magnetic_order": "none"}, "notes_on_the_results": {"notes": ["Within 1.5 eV of the Fermi level the density of states, per eV and atom and averaged over about 0.1 eV, is highest (1.57) at +0.70 eV. It stays above half of that from −1.13 to +0.93 eV. Within 1.5 eV of the Fermi level it is lowest (0.48) at +1.15 eV."]}, "run_times": {"this_property": ["Our DFT code, r²SCAN single point with density of states (16 atoms, 192 k-points, 900-point k-mesh for the density of states): 26 s on 16 vCPUs (AMD EPYC)."]}}